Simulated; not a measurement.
{"material": "amorphous Ca₂Ta₂O₇ on 4H-SiC", "family": "amorphous insulators on GaN and silicon carbide", "design": {"channel": "4H-SiC", "host": "Ta", "guest": "Ca", "share": 0.5, "nitrogen": 0}, "what": "one periodic stack of amorphous Ca₂Ta₂O₇ and 4H-SiC(0001), with two interfaces", "formula": "Ca18Ta18C120H24O75Si120", "method": "Quenched from the melt with the learned potential PET-MAD, and partly relaxed in r²SCAN with the channel's inner planes held. The barriers use this stack's line-up, HSE06 edges for the channel, and dielectric-dependent PBE0 edges for the vibrating glass. The channel is two mirrored halves, whose backs are capped with hydrogen and face each other across a gap.", "check_against_measurements": {"summary": "Barriers for holes were compared with 18 photoemission values from three groups, mostly of simple oxides on GaN. A change of insulator within one group's values was 0.63 eV off, against 1.03 eV for predicting no change, but among the metal oxides alone it was hardly better than predicting no change. Barriers for electrons failed the same check (1.6 eV off, no better than no change), and oxynitrides, the interface's own dipole and the other properties are unchecked.", "properties": {"barrier for holes": {"bar": "missed, with an error in a change of 0.63 eV, where 0.5 was allowed and predicting no change gives 1.03", "least_change_taken_as_resolved": "0.65 eV"}}, "failed": {"barrier for electrons": "an error in a change of 1.63 eV, against a bar of 0.50 and 1.60 for predicting no change"}}, "known_limit": "Against 12 measured cases on GaN and SiC, ten of this method's conduction edges were within about 0.8 eV, as often high as low. MgO's was about 3 eV too low, and that of an oxide of Al and Ti 1.5 eV too high. So a change in the barrier for electrons between insulators was no better than predicting none.", "caveats": ["By our own rule, a cell is partly crystallised if its cations' strongest Bragg peak is over half a perfect crystal's. Glassy ones have 0.15 to 0.4 of it, and some lie between.", "The hybrid's gaps of these glasses can miss those of real films by about 2 eV either way. Silica's is 9.9 eV against a measured 8.9 (Afanas'ev and Stesmans, 2000), and MgO's barriers on GaN are 2.3 eV for holes and 0.1 for electrons, against a measured 1.2 and 2.8 (Supardan and colleagues, 2019)."], "quench_ps": 13.8, "partly_crystallised": false, "strongest_bragg_peak_of_the_cations": 0.269, "barriers_ev": {"electrons": 0.53, "holes": 2.678}, "r2scan_gap_at_one_k_point_ev": 2.623, "largest_force_left_ev_angstrom": 0.049, "structure_from_learned_potential": {"lattice_angstrom": [[9.228, 5.328, 0.0], [-9.228, 5.328, 0.0], [0.0, 0.0, 47.453]], "sites_fractional": [["Si", 0.0029, 0.5022, 0.5777], ["Si", 0.1631, 0.8363, 0.5793], ["Si", 0.9964, 0.0013, 0.5775], ["Si", 0.1652, 0.3347, 0.5771], ["Si", 0.3298, 0.6713, 0.576], ["Si", 0.3309, 0.1681, 0.5762], ["Si", 0.4973, 0.5015, 0.5751], ["Si", 0.6592, 0.83, 0.5775], ["Si", 0.4984, 0.0017, 0.5797], ["Si", 0.6678, 0.3334, 0.577], ["Si", 0.8285, 0.6707, 0.5803], ["Si", 0.8367, 0.1685, 0.5783], ["C", 0.1636, 0.6706, 0.5638], ["C", 0.332, 0.0012, 0.565], ["C", 0.1641, 0.1677, 0.564], ["C", 0.3305, 0.5019, 0.5638], ["C", 0.4978, 0.8365, 0.5641], ["C", 0.5007, 0.3345, 0.5637], ["C", 0.6643, 0.6672, 0.5638], ["C", 0.8287, 0.9984, 0.5648], ["C", 0.6676, 0.1671, 0.5653], ["C", 0.8335, 0.5032, 0.5662], ["C", 0.9964, 0.8343, 0.5652], ["C", 0.9997, 0.3345, 0.5638], ["Si", 0.1659, 0.6677, 0.5245], ["Si", 0.333, 0.9996, 0.525], ["Si", 0.1659, 0.1665, 0.5243], ["Si", 0.3325, 0.5003, 0.5241], ["Si", 0.4997, 0.8343, 0.5245], ["Si", 0.5005, 0.3334, 0.5241], ["Si", 0.6669, 0.6672, 0.5244], ["Si", 0.8322, 0.9994, 0.5248], ["Si", 0.6668, 0.1665, 0.525], ["Si", 0.8336, 0.501, 0.5252], ["Si", 0.9992, 0.8332, 0.5252], ["Si", 0.9998, 0.3335, 0.5244], ["C", 0.1667, 0.5, 0.5113], ["C", 0.3333, 0.8333, 0.5113], ["C", 0.1667, 1.0, 0.5113], ["C", 0.3333, 0.3333, 0.5113], ["C", 0.5, 0.6667, 0.5113], ["C", 0.5, 0.1667, 0.5113], ["C", 0.6667, 0.5, 0.5113], ["C", 0.8333, 0.8333, 0.5113], ["C", 0.6667, 1.0, 0.5113], ["C", 0.8333, 0.3333, 0.5113], ["C", 0.0, 0.6667, 0.5113], ["C", 0.0, 0.1667, 0.5113], ["Si", 0.1667, 0.5, 0.4714], ["Si", 0.3333, 0.8333, 0.4714], ["Si", 0.1667, 1.0, 0.4714], ["Si", 0.3333, 0.3333, 0.4714], ["Si", 0.5, 0.6667, 0.4714], ["Si", 0.5, 0.1667, 0.4714], ["Si", 0.6667, 0.5, 0.4714], ["Si", 0.8333, 0.8333, 0.4714], ["Si", 0.6667, 1.0, 0.4714], ["Si", 0.8333, 0.3333, 0.4714], ["Si", 0.0, 0.6667, 0.4714], ["Si", 0.0, 0.1667, 0.4714], ["C", 0.1667, 0.6667, 0.4581], ["C", 0.3333, 0.0, 0.4581], ["C", 0.1667, 0.1667, 0.4581], ["C", 0.3333, 0.5, 0.4581], ["C", 0.5, 0.8333, 0.4581], ["C", 0.5, 0.3333, 0.4581], ["C", 0.6667, 0.6667, 0.4581], ["C", 0.8333, 0.0, 0.4581], ["C", 0.6667, 0.1667, 0.4581], ["C", 0.8333, 0.5, 0.4581], ["C", 0.0, 0.8333, 0.4581], ["C", 0.0, 0.3333, 0.4581], ["Si", 0.1667, 0.6667, 0.4183], ["Si", 0.3333, 0.0, 0.4183], ["Si", 0.1667, 0.1667, 0.4183], ["Si", 0.3333, 0.5, 0.4183], ["Si", 0.5, 0.8333, 0.4183], ["Si", 0.5, 0.3333, 0.4183], ["Si", 0.6667, 0.6667, 0.4183], ["Si", 0.8333, 0.0, 0.4183], ["Si", 0.6667, 0.1667, 0.4183], ["Si", 0.8333, 0.5, 0.4183], ["Si", 0.0, 0.8333, 0.4183], ["Si", 0.0, 0.3333, 0.4183], ["C", 1.0, 0.5, 0.4052], ["C", 0.1667, 0.8333, 0.4052], ["C", 0.0, 0.0, 0.4052], ["C", 0.1667, 0.3333, 0.4052], ["C", 0.3333, 0.6667, 0.4052], ["C", 0.3333, 0.1667, 0.4052], ["C", 0.5, 0.5, 0.4052], ["C", 0.6667, 0.8333, 0.4052], ["C", 0.5, 1.0, 0.4052], ["C", 0.6667, 0.3333, 0.4052], ["C", 0.8333, 0.6667, 0.4052], ["C", 0.8333, 0.1667, 0.4052], ["Si", 1.0, 0.5, 0.3653], ["Si", 0.1667, 0.8333, 0.3653], ["Si", 0.0, 0.0, 0.3653], ["Si", 0.1667, 0.3333, 0.3653], ["Si", 0.3333, 0.6667, 0.3653], ["Si", 0.3333, 0.1667, 0.3653], ["Si", 0.5, 0.5, 0.3653], ["Si", 0.6667, 0.8333, 0.3653], ["Si", 0.5, 1.0, 0.3653], ["Si", 0.6667, 0.3333, 0.3653], ["Si", 0.8333, 0.6667, 0.3653], ["Si", 0.8333, 0.1667, 0.3653], ["C", 0.1667, 0.6667, 0.352], ["C", 0.3333, 0.0, 0.352], ["C", 0.1667, 0.1667, 0.352], ["C", 0.3333, 0.5, 0.352], ["C", 0.5, 0.8333, 0.352], ["C", 0.5, 0.3333, 0.352], ["C", 0.6667, 0.6667, 0.352], ["C", 0.8333, 0.0, 0.352], ["C", 0.6667, 0.1667, 0.352], ["C", 0.8333, 0.5, 0.352], ["C", 0.0, 0.8333, 0.352], ["C", 0.0, 0.3333, 0.352], ["H", 0.1667, 0.6667, 0.3294], ["H", 0.3333, 0.0, 0.3294], ["H", 0.1667, 0.1667, 0.3294], ["H", 0.3333, 0.5, 0.3294], ["H", 0.5, 0.8333, 0.3294], ["H", 0.5, 0.3333, 0.3294], ["H", 0.6667, 0.6667, 0.3294], ["H", 0.8333, 0.0, 0.3294], ["H", 0.6667, 0.1667, 0.3294], ["H", 0.8333, 0.5, 0.3294], ["H", 0.0, 0.8333, 0.3294], ["H", 0.0, 0.3333, 0.3294], ["Si", 0.9996, 0.4967, 0.9979], ["Si", 0.1665, 0.8306, 0.0002], ["Si", 0.9973, 0.9992, 0.9998], ["Si", 0.1651, 0.3333, 0.0003], ["Si", 0.3331, 0.6661, 0.0011], ["Si", 0.332, 0.1685, 0.9999], ["Si", 0.4979, 0.4988, 0.0009], ["Si", 0.6657, 0.8315, 0.0002], ["Si", 0.5029, 0.0048, 0.0015], ["Si", 0.6698, 0.3389, 0.9977], ["Si", 0.8318, 0.6688, 0.9996], ["Si", 0.8291, 0.1648, 0.9984], ["C", 0.1662, 0.6648, 0.013], ["C", 0.3325, 0.0006, 0.0128], ["C", 0.1648, 0.1659, 0.0131], ["C", 0.3323, 0.5001, 0.0137], ["C", 0.5003, 0.8349, 0.0132], ["C", 0.5001, 0.3336, 0.0128], ["C", 0.6644, 0.6655, 0.0136], ["C", 0.8306, 0.9983, 0.013], ["C", 0.6665, 0.1706, 0.013], ["C", 0.8352, 0.5028, 0.0123], ["C", 0.0012, 0.8338, 0.0128], ["C", 0.9979, 0.3312, 0.0128], ["Si", 0.166, 0.6658, 0.0529], ["Si", 0.3331, 0.0004, 0.053], ["Si", 0.166, 0.1664, 0.053], ["Si", 0.3329, 0.4999, 0.0534], ["Si", 0.5004, 0.8338, 0.0533], ["Si", 0.5005, 0.3335, 0.0527], ["Si", 0.6665, 0.6663, 0.0532], ["Si", 0.8329, 0.9999, 0.0528], ["Si", 0.6671, 0.168, 0.0527], ["Si", 0.8337, 0.5002, 0.0522], ["Si", 0.0002, 0.8332, 0.0528], ["Si", 0.9993, 0.3329, 0.0525], ["C", 0.1667, 0.5, 0.0662], ["C", 0.3333, 0.8333, 0.0662], ["C", 0.1667, 1.0, 0.0662], ["C", 0.3333, 0.3333, 0.0662], ["C", 0.5, 0.6667, 0.0662], ["C", 0.5, 0.1667, 0.0662], ["C", 0.6667, 0.5, 0.0662], ["C", 0.8333, 0.8333, 0.0662], ["C", 0.6667, 1.0, 0.0662], ["C", 0.8333, 0.3333, 0.0662], ["C", 0.0, 0.6667, 0.0662], ["C", 0.0, 0.1667, 0.0662], ["Si", 0.1667, 0.5, 0.1061], ["Si", 0.3333, 0.8333, 0.1061], ["Si", 0.1667, 1.0, 0.1061], ["Si", 0.3333, 0.3333, 0.1061], ["Si", 0.5, 0.6667, 0.1061], ["Si", 0.5, 0.1667, 0.1061], ["Si", 0.6667, 0.5, 0.1061], ["Si", 0.8333, 0.8333, 0.1061], ["Si", 0.6667, 1.0, 0.1061], ["Si", 0.8333, 0.3333, 0.1061], ["Si", 0.0, 0.6667, 0.1061], ["Si", 0.0, 0.1667, 0.1061], ["C", 0.1667, 0.6667, 0.1194], ["C", 0.3333, 0.0, 0.1194], ["C", 0.1667, 0.1667, 0.1194], ["C", 0.3333, 0.5, 0.1194], ["C", 0.5, 0.8333, 0.1194], ["C", 0.5, 0.3333, 0.1194], ["C", 0.6667, 0.6667, 0.1194], ["C", 0.8333, 0.0, 0.1194], ["C", 0.6667, 0.1667, 0.1194], ["C", 0.8333, 0.5, 0.1194], ["C", 0.0, 0.8333, 0.1194], ["C", 0.0, 0.3333, 0.1194], ["Si", 0.1667, 0.6667, 0.1592], ["Si", 0.3333, 0.0, 0.1592], ["Si", 0.1667, 0.1667, 0.1592], ["Si", 0.3333, 0.5, 0.1592], ["Si", 0.5, 0.8333, 0.1592], ["Si", 0.5, 0.3333, 0.1592], ["Si", 0.6667, 0.6667, 0.1592], ["Si", 0.8333, 0.0, 0.1592], ["Si", 0.6667, 0.1667, 0.1592], ["Si", 0.8333, 0.5, 0.1592], ["Si", 0.0, 0.8333, 0.1592], ["Si", 0.0, 0.3333, 0.1592], ["C", 1.0, 0.5, 0.1723], ["C", 0.1667, 0.8333, 0.1723], ["C", 0.0, 0.0, 0.1723], ["C", 0.1667, 0.3333, 0.1723], ["C", 0.3333, 0.6667, 0.1723], ["C", 0.3333, 0.1667, 0.1723], ["C", 0.5, 0.5, 0.1723], ["C", 0.6667, 0.8333, 0.1723], ["C", 0.5, 1.0, 0.1723], ["C", 0.6667, 0.3333, 0.1723], ["C", 0.8333, 0.6667, 0.1723], ["C", 0.8333, 0.1667, 0.1723], ["Si", 1.0, 0.5, 0.2122], ["Si", 0.1667, 0.8333, 0.2122], ["Si", 0.0, 0.0, 0.2122], ["Si", 0.1667, 0.3333, 0.2122], ["Si", 0.3333, 0.6667, 0.2122], ["Si", 0.3333, 0.1667, 0.2122], ["Si", 0.5, 0.5, 0.2122], ["Si", 0.6667, 0.8333, 0.2122], ["Si", 0.5, 1.0, 0.2122], ["Si", 0.6667, 0.3333, 0.2122], ["Si", 0.8333, 0.6667, 0.2122], ["Si", 0.8333, 0.1667, 0.2122], ["C", 0.1667, 0.6667, 0.2255], ["C", 0.3333, 0.0, 0.2255], ["C", 0.1667, 0.1667, 0.2255], ["C", 0.3333, 0.5, 0.2255], ["C", 0.5, 0.8333, 0.2255], ["C", 0.5, 0.3333, 0.2255], ["C", 0.6667, 0.6667, 0.2255], ["C", 0.8333, 0.0, 0.2255], ["C", 0.6667, 0.1667, 0.2255], ["C", 0.8333, 0.5, 0.2255], ["C", 0.0, 0.8333, 0.2255], ["C", 0.0, 0.3333, 0.2255], ["H", 0.1667, 0.6667, 0.2481], ["H", 0.3333, 0.0, 0.2481], ["H", 0.1667, 0.1667, 0.2481], ["H", 0.3333, 0.5, 0.2481], ["H", 0.5, 0.8333, 0.2481], ["H", 0.5, 0.3333, 0.2481], ["H", 0.6667, 0.6667, 0.2481], ["H", 0.8333, 0.0, 0.2481], ["H", 0.6667, 0.1667, 0.2481], ["H", 0.8333, 0.5, 0.2481], ["H", 0.0, 0.8333, 0.2481], ["H", 0.0, 0.3333, 0.2481], ["Ta", 0.8174, 0.3682, 0.8772], ["Ta", 0.6586, 0.0114, 0.8106], ["O", 0.6559, 0.3232, 0.6131], ["O", 0.8548, 0.0629, 0.6644], ["Ta", 0.8513, 0.8572, 0.9372], ["O", 0.4917, 0.4944, 0.61], ["O", 0.0166, 0.5703, 0.7851], ["O", 0.5151, 0.2433, 0.7201], ["Ca", 0.5708, 0.204, 0.9281], ["Ta", 0.1808, 0.5265, 0.6371], ["Ta", 0.0802, 0.2037, 0.7513], ["O", 0.6025, 0.1375, 0.7968], ["O", 0.0024, 0.0686, 0.779], ["Ca", 0.6854, 0.1339, 0.645], ["Ca", 0.4316, 0.6711, 0.8178], ["O", 0.4318, 0.2659, 0.8465], ["O", 0.1444, 0.6637, 0.7305], ["O", 0.9303, 0.8478, 0.6915], ["Ta", 0.503, 0.3308, 0.6319], ["O", 0.6024, 0.5088, 0.6561], ["O", 0.1967, 0.8993, 0.6895], ["O", 0.6557, 0.8108, 0.9652], ["O", 0.2692, 0.0513, 0.798], ["O", 0.4569, 0.787, 0.9192], ["Ca", 0.3218, 0.8751, 0.6478], ["O", 0.3527, 0.9655, 0.9148], ["O", 0.3716, 0.4876, 0.9171], ["O", 0.1348, 0.1884, 0.9182], ["O", 0.9692, 0.8107, 0.917], ["O", 0.1856, 0.8254, 0.9652], ["O", 0.6744, 0.3511, 0.9638], ["O", 0.0818, 0.3503, 0.7857], ["Ca", 0.9832, 0.2775, 0.9352], ["O", 0.0256, 0.5011, 0.6118], ["O", 0.0202, 0.8306, 0.7481], ["O", 0.668, 0.7916, 0.6702], ["O", 0.327, 0.6414, 0.7724], ["O", 0.4824, 0.4991, 0.9658], ["O", 0.1864, 0.9589, 0.8554], ["Ca", 0.6652, 0.4373, 0.6958], ["O", 0.6267, 0.8617, 0.7855], ["Ta", 0.7008, 0.5582, 0.8189], ["Ca", 0.5097, 0.8185, 0.7428], ["Ca", 0.0834, 0.8152, 0.7927], ["O", 0.0697, 0.3507, 0.6595], ["O", 0.3415, 0.191, 0.6107], ["O", 0.8493, 0.1405, 0.8169], ["Ta", 0.0185, 0.1664, 0.6406], ["O", 0.6997, 0.7847, 0.7271], ["O", 0.3182, 0.6701, 0.6101], ["O", 0.1189, 0.1809, 0.8382], ["Ta", 0.3012, 0.2987, 0.9375], ["O", 0.3297, 0.1768, 0.9652], ["O", 0.2616, 0.2336, 0.7446], ["Ca", 0.8753, 0.5523, 0.9358], ["O", 0.9624, 0.4343, 0.9031], ["O", 0.4672, 0.9997, 0.7411], ["O", 0.7072, 0.0254, 0.7175], ["Ca", 0.6406, 0.9406, 0.888], ["O", 0.6604, 0.692, 0.9173], ["Ca", 0.2752, 0.1399, 0.6984], ["Ta", 0.8053, 0.9268, 0.6996], ["O", 0.5657, 0.5878, 0.8376], ["O", 0.7097, 0.4318, 0.8984], ["O", 0.1496, 0.6342, 0.6626], ["O", 0.7024, 0.1753, 0.887], ["O", 0.139, 0.1238, 0.6599], ["O", 0.5038, 0.9963, 0.6779], ["Ta", 0.5003, 0.6521, 0.939], ["O", 0.9976, 0.0169, 0.612], ["O", 0.849, 0.7331, 0.8052], ["O", 0.0057, 0.4932, 0.9641], ["O", 0.983, 0.9885, 0.9654], ["O", 0.2374, 0.4839, 0.8351], ["Ta", 0.0442, 0.77, 0.7127], ["O", 0.461, 0.2272, 0.6638], ["O", 0.8146, 0.1555, 0.965], ["O", 0.1634, 0.3362, 0.612], ["Ca", 0.5157, 0.4426, 0.8806], ["O", 0.5007, 0.0036, 0.6137], ["Ta", 0.5719, 0.6619, 0.6415], ["O", 0.8308, 0.9855, 0.9142], ["Ca", 0.9864, 0.434, 0.6947], ["O", 0.9436, 0.3697, 0.8443], ["O", 0.1598, 0.8425, 0.6134], ["O", 0.8273, 0.6868, 0.9656], ["Ca", 0.8284, 0.852, 0.7672], ["O", 0.7436, 0.2742, 0.6886], ["Ca", 0.8116, 0.3557, 0.8023], ["Ta", 0.5837, 0.108, 0.7093], ["O", 0.9803, 0.081, 0.7208], ["O", 0.8997, 0.5863, 0.7011], ["Ca", 0.4506, 0.185, 0.7665], ["O", 0.1786, 0.3359, 0.9659], ["O", 0.383, 0.5864, 0.6537], ["O", 0.0682, 0.3771, 0.7349], ["O", 0.7715, 0.468, 0.8427], ["Ca", 0.1712, 0.0042, 0.9007], ["Ta", 0.0728, 0.3209, 0.826], ["Ta", 0.3508, 0.8553, 0.9439], ["O", 0.4072, 0.2553, 0.9115], ["Ca", 0.9928, 0.8427, 0.6427], ["O", 0.35, 0.6788, 0.9657], ["Ta", 0.1366, 0.543, 0.7605], ["Ta", 0.2597, 0.12, 0.8335], ["O", 0.4962, 0.002, 0.9656], ["O", 0.5581, 0.8985, 0.8417], ["O", 0.639, 0.4316, 0.7888], ["O", 0.8564, 0.1732, 0.6125], ["O", 0.8148, 0.6811, 0.6141], ["O", 0.6331, 0.8038, 0.6117]]}, "structure_after_r2scan": {"lattice_angstrom": [[9.228, 5.328, 0.0], [-9.228, 5.328, 0.0], [0.0, 0.0, 47.453]], "sites_fractional": [["Si", 0.0044, 0.5005, 0.5778], ["Si", 0.1651, 0.8341, 0.5791], ["Si", 0.9986, 0.9995, 0.5774], ["Si", 0.1669, 0.333, 0.5769], ["Si", 0.3314, 0.6701, 0.576], ["Si", 0.3323, 0.1661, 0.5762], ["Si", 0.4987, 0.4991, 0.5749], ["Si", 0.6603, 0.8281, 0.5775], ["Si", 0.5006, 0.0005, 0.5793], ["Si", 0.6698, 0.3318, 0.5767], ["Si", 0.8287, 0.6687, 0.58], ["Si", 0.8391, 0.1667, 0.5786], ["C", 0.165, 0.6686, 0.5638], ["C", 0.3334, 0.9998, 0.565], ["C", 0.1658, 0.1663, 0.5641], ["C", 0.3322, 0.5008, 0.564], ["C", 0.4991, 0.835, 0.5642], ["C", 0.5019, 0.3325, 0.5636], ["C", 0.665, 0.6656, 0.5637], ["C", 0.8303, 0.9965, 0.565], ["C", 0.6699, 0.1659, 0.5653], ["C", 0.8352, 0.5021, 0.5663], ["C", 0.9979, 0.8325, 0.5653], ["C", 0.001, 0.3332, 0.564], ["Si", 0.1661, 0.6673, 0.5245], ["Si", 0.3332, 0.9994, 0.525], ["Si", 0.1661, 0.1662, 0.5243], ["Si", 0.3327, 0.5002, 0.5241], ["Si", 0.4998, 0.834, 0.5245], ["Si", 0.5007, 0.333, 0.524], ["Si", 0.667, 0.6669, 0.5243], ["Si", 0.8324, 0.999, 0.5249], ["Si", 0.6674, 0.1662, 0.5249], ["Si", 0.834, 0.5009, 0.5252], ["Si", 0.9994, 0.8328, 0.5251], ["Si", 1.0, 0.3332, 0.5245], ["C", 0.1667, 0.5, 0.5113], ["C", 0.3333, 0.8333, 0.5113], ["C", 0.1667, 1.0, 0.5113], ["C", 0.3333, 0.3333, 0.5113], ["C", 0.5, 0.6667, 0.5113], ["C", 0.5, 0.1667, 0.5113], ["C", 0.6667, 0.5, 0.5113], ["C", 0.8333, 0.8333, 0.5113], ["C", 0.6667, 1.0, 0.5113], ["C", 0.8333, 0.3333, 0.5113], ["C", 0.0, 0.6667, 0.5113], ["C", 0.0, 0.1667, 0.5113], ["Si", 0.1667, 0.5, 0.4714], ["Si", 0.3333, 0.8333, 0.4714], ["Si", 0.1667, 1.0, 0.4714], ["Si", 0.3333, 0.3333, 0.4714], ["Si", 0.5, 0.6667, 0.4714], ["Si", 0.5, 0.1667, 0.4714], ["Si", 0.6667, 0.5, 0.4714], ["Si", 0.8333, 0.8333, 0.4714], ["Si", 0.6667, 1.0, 0.4714], ["Si", 0.8333, 0.3333, 0.4714], ["Si", 0.0, 0.6667, 0.4714], ["Si", 0.0, 0.1667, 0.4714], ["C", 0.1667, 0.6667, 0.4581], ["C", 0.3333, 0.0, 0.4581], ["C", 0.1667, 0.1667, 0.4581], ["C", 0.3333, 0.5, 0.4581], ["C", 0.5, 0.8333, 0.4581], ["C", 0.5, 0.3333, 0.4581], ["C", 0.6667, 0.6667, 0.4581], ["C", 0.8333, 0.0, 0.4581], ["C", 0.6667, 0.1667, 0.4581], ["C", 0.8333, 0.5, 0.4581], ["C", 0.0, 0.8333, 0.4581], ["C", 0.0, 0.3333, 0.4581], ["Si", 0.1667, 0.6667, 0.4183], ["Si", 0.3333, 0.0, 0.4183], ["Si", 0.1667, 0.1667, 0.4183], ["Si", 0.3333, 0.5, 0.4183], ["Si", 0.5, 0.8333, 0.4183], ["Si", 0.5, 0.3333, 0.4183], ["Si", 0.6667, 0.6667, 0.4183], ["Si", 0.8333, 0.0, 0.4183], ["Si", 0.6667, 0.1667, 0.4183], ["Si", 0.8333, 0.5, 0.4183], ["Si", 0.0, 0.8333, 0.4183], ["Si", 0.0, 0.3333, 0.4183], ["C", 1.0, 0.5, 0.4052], ["C", 0.1667, 0.8333, 0.4052], ["C", 0.0, 0.0, 0.4052], ["C", 0.1667, 0.3333, 0.4052], ["C", 0.3333, 0.6667, 0.4052], ["C", 0.3333, 0.1667, 0.4052], ["C", 0.5, 0.5, 0.4052], ["C", 0.6667, 0.8333, 0.4052], ["C", 0.5, 1.0, 0.4052], ["C", 0.6667, 0.3333, 0.4052], ["C", 0.8333, 0.6667, 0.4052], ["C", 0.8333, 0.1667, 0.4052], ["Si", 1.0, 0.5, 0.3653], ["Si", 0.1667, 0.8333, 0.3653], ["Si", 0.0, 0.0, 0.3653], ["Si", 0.1667, 0.3333, 0.3653], ["Si", 0.3333, 0.6667, 0.3653], ["Si", 0.3333, 0.1667, 0.3653], ["Si", 0.5, 0.5, 0.3653], ["Si", 0.6667, 0.8333, 0.3653], ["Si", 0.5, 1.0, 0.3653], ["Si", 0.6667, 0.3333, 0.3653], ["Si", 0.8333, 0.6667, 0.3653], ["Si", 0.8333, 0.1667, 0.3653], ["C", 0.1667, 0.6667, 0.352], ["C", 0.3333, 0.0, 0.352], ["C", 0.1667, 0.1667, 0.352], ["C", 0.3333, 0.5, 0.352], ["C", 0.5, 0.8333, 0.352], ["C", 0.5, 0.3333, 0.352], ["C", 0.6667, 0.6667, 0.352], ["C", 0.8333, 0.0, 0.352], ["C", 0.6667, 0.1667, 0.352], ["C", 0.8333, 0.5, 0.352], ["C", 0.0, 0.8333, 0.352], ["C", 0.0, 0.3333, 0.352], ["H", 0.1667, 0.6667, 0.3294], ["H", 0.3333, 0.0, 0.3294], ["H", 0.1667, 0.1667, 0.3294], ["H", 0.3333, 0.5, 0.3294], ["H", 0.5, 0.8333, 0.3294], ["H", 0.5, 0.3333, 0.3294], ["H", 0.6667, 0.6667, 0.3294], ["H", 0.8333, 0.0, 0.3294], ["H", 0.6667, 0.1667, 0.3294], ["H", 0.8333, 0.5, 0.3294], ["H", 0.0, 0.8333, 0.3294], ["H", 0.0, 0.3333, 0.3294], ["Si", 0.0006, 0.4963, 0.9981], ["Si", 0.1672, 0.8302, 0.0005], ["Si", 0.9979, 0.9986, 0.0001], ["Si", 0.1654, 0.3326, 0.0003], ["Si", 0.3337, 0.6657, 0.0013], ["Si", 0.3326, 0.1681, 0.0], ["Si", 0.4981, 0.4985, 0.0011], ["Si", 0.6668, 0.8313, 0.0005], ["Si", 0.5031, 0.0039, 0.0019], ["Si", 0.6699, 0.3381, 0.9978], ["Si", 0.8325, 0.6679, 0.9997], ["Si", 0.8295, 0.1645, 0.9985], ["C", 0.1668, 0.6645, 0.0131], ["C", 0.333, 0.0004, 0.0128], ["C", 0.1652, 0.1653, 0.013], ["C", 0.3325, 0.4996, 0.0137], ["C", 0.5012, 0.8345, 0.0133], ["C", 0.5005, 0.3333, 0.0127], ["C", 0.6651, 0.6649, 0.0135], ["C", 0.8316, 0.9982, 0.013], ["C", 0.6669, 0.17, 0.013], ["C", 0.8355, 0.5021, 0.0122], ["C", 0.0016, 0.8333, 0.0128], ["C", 0.9985, 0.3306, 0.0128], ["Si", 0.166, 0.6656, 0.0529], ["Si", 0.3331, 0.0004, 0.0531], ["Si", 0.166, 0.1662, 0.0529], ["Si", 0.3327, 0.4998, 0.0533], ["Si", 0.5006, 0.8337, 0.0533], ["Si", 0.5006, 0.3334, 0.0527], ["Si", 0.6665, 0.666, 0.0532], ["Si", 0.833, 0.9998, 0.0528], ["Si", 0.6671, 0.1679, 0.0528], ["Si", 0.8337, 0.5002, 0.0523], ["Si", 0.0004, 0.833, 0.0528], ["Si", 0.9994, 0.3326, 0.0525], ["C", 0.1667, 0.5, 0.0662], ["C", 0.3333, 0.8333, 0.0662], ["C", 0.1667, 1.0, 0.0662], ["C", 0.3333, 0.3333, 0.0662], ["C", 0.5, 0.6667, 0.0662], ["C", 0.5, 0.1667, 0.0662], ["C", 0.6667, 0.5, 0.0662], ["C", 0.8333, 0.8333, 0.0662], ["C", 0.6667, 1.0, 0.0662], ["C", 0.8333, 0.3333, 0.0662], ["C", 0.0, 0.6667, 0.0662], ["C", 0.0, 0.1667, 0.0662], ["Si", 0.1667, 0.5, 0.1061], ["Si", 0.3333, 0.8333, 0.1061], ["Si", 0.1667, 1.0, 0.1061], ["Si", 0.3333, 0.3333, 0.1061], ["Si", 0.5, 0.6667, 0.1061], ["Si", 0.5, 0.1667, 0.1061], ["Si", 0.6667, 0.5, 0.1061], ["Si", 0.8333, 0.8333, 0.1061], ["Si", 0.6667, 1.0, 0.1061], ["Si", 0.8333, 0.3333, 0.1061], ["Si", 0.0, 0.6667, 0.1061], ["Si", 0.0, 0.1667, 0.1061], ["C", 0.1667, 0.6667, 0.1194], ["C", 0.3333, 0.0, 0.1194], ["C", 0.1667, 0.1667, 0.1194], ["C", 0.3333, 0.5, 0.1194], ["C", 0.5, 0.8333, 0.1194], ["C", 0.5, 0.3333, 0.1194], ["C", 0.6667, 0.6667, 0.1194], ["C", 0.8333, 0.0, 0.1194], ["C", 0.6667, 0.1667, 0.1194], ["C", 0.8333, 0.5, 0.1194], ["C", 0.0, 0.8333, 0.1194], ["C", 0.0, 0.3333, 0.1194], ["Si", 0.1667, 0.6667, 0.1592], ["Si", 0.3333, 0.0, 0.1592], ["Si", 0.1667, 0.1667, 0.1592], ["Si", 0.3333, 0.5, 0.1592], ["Si", 0.5, 0.8333, 0.1592], ["Si", 0.5, 0.3333, 0.1592], ["Si", 0.6667, 0.6667, 0.1592], ["Si", 0.8333, 0.0, 0.1592], ["Si", 0.6667, 0.1667, 0.1592], ["Si", 0.8333, 0.5, 0.1592], ["Si", 0.0, 0.8333, 0.1592], ["Si", 0.0, 0.3333, 0.1592], ["C", 1.0, 0.5, 0.1723], ["C", 0.1667, 0.8333, 0.1723], ["C", 0.0, 0.0, 0.1723], ["C", 0.1667, 0.3333, 0.1723], ["C", 0.3333, 0.6667, 0.1723], ["C", 0.3333, 0.1667, 0.1723], ["C", 0.5, 0.5, 0.1723], ["C", 0.6667, 0.8333, 0.1723], ["C", 0.5, 1.0, 0.1723], ["C", 0.6667, 0.3333, 0.1723], ["C", 0.8333, 0.6667, 0.1723], ["C", 0.8333, 0.1667, 0.1723], ["Si", 1.0, 0.5, 0.2122], ["Si", 0.1667, 0.8333, 0.2122], ["Si", 0.0, 0.0, 0.2122], ["Si", 0.1667, 0.3333, 0.2122], ["Si", 0.3333, 0.6667, 0.2122], ["Si", 0.3333, 0.1667, 0.2122], ["Si", 0.5, 0.5, 0.2122], ["Si", 0.6667, 0.8333, 0.2122], ["Si", 0.5, 1.0, 0.2122], ["Si", 0.6667, 0.3333, 0.2122], ["Si", 0.8333, 0.6667, 0.2122], ["Si", 0.8333, 0.1667, 0.2122], ["C", 0.1667, 0.6667, 0.2255], ["C", 0.3333, 0.0, 0.2255], ["C", 0.1667, 0.1667, 0.2255], ["C", 0.3333, 0.5, 0.2255], ["C", 0.5, 0.8333, 0.2255], ["C", 0.5, 0.3333, 0.2255], ["C", 0.6667, 0.6667, 0.2255], ["C", 0.8333, 0.0, 0.2255], ["C", 0.6667, 0.1667, 0.2255], ["C", 0.8333, 0.5, 0.2255], ["C", 0.0, 0.8333, 0.2255], ["C", 0.0, 0.3333, 0.2255], ["H", 0.1667, 0.6667, 0.2481], ["H", 0.3333, 0.0, 0.2481], ["H", 0.1667, 0.1667, 0.2481], ["H", 0.3333, 0.5, 0.2481], ["H", 0.5, 0.8333, 0.2481], ["H", 0.5, 0.3333, 0.2481], ["H", 0.6667, 0.6667, 0.2481], ["H", 0.8333, 0.0, 0.2481], ["H", 0.6667, 0.1667, 0.2481], ["H", 0.8333, 0.5, 0.2481], ["H", 0.0, 0.8333, 0.2481], ["H", 0.0, 0.3333, 0.2481], ["Ta", 0.8291, 0.3638, 0.8773], ["Ta", 0.6969, 0.0007, 0.8117], ["O", 0.6615, 0.3218, 0.6128], ["O", 0.8681, 0.0518, 0.665], ["Ta", 0.8549, 0.8538, 0.9375], ["O", 0.4964, 0.4887, 0.6099], ["O", 0.0526, 0.5751, 0.785], ["O", 0.5322, 0.2309, 0.7205], ["Ca", 0.5745, 0.2007, 0.9285], ["Ta", 0.183, 0.5201, 0.6365], ["Ta", 0.0939, 0.1825, 0.7536], ["O", 0.6677, 0.143, 0.7958], ["O", 0.0403, 0.0447, 0.7813], ["Ca", 0.6914, 0.1258, 0.6444], ["Ca", 0.4434, 0.6629, 0.8183], ["O", 0.4921, 0.2927, 0.8452], ["O", 0.1618, 0.6444, 0.7292], ["O", 0.9472, 0.8377, 0.6915], ["Ta", 0.5074, 0.3241, 0.6315], ["O", 0.6071, 0.5, 0.6561], ["O", 0.2136, 0.8907, 0.689], ["O", 0.659, 0.8102, 0.9652], ["O", 0.3136, 0.0529, 0.8003], ["O", 0.4636, 0.7919, 0.9193], ["Ca", 0.3307, 0.8647, 0.6458], ["O", 0.3563, 0.9696, 0.9159], ["O", 0.3749, 0.491, 0.9171], ["O", 0.1429, 0.1921, 0.918], ["O", 0.974, 0.8106, 0.9168], ["O", 0.1873, 0.8252, 0.9653], ["O", 0.6757, 0.3504, 0.9638], ["O", 0.0827, 0.3239, 0.7876], ["Ca", 0.9827, 0.2668, 0.9351], ["O", 0.0274, 0.4983, 0.6121], ["O", 0.0429, 0.8163, 0.7468], ["O", 0.6802, 0.7803, 0.6699], ["O", 0.3493, 0.6214, 0.7717], ["O", 0.4826, 0.4988, 0.9658], ["O", 0.2537, 0.984, 0.8592], ["Ca", 0.6759, 0.4231, 0.6947], ["O", 0.6552, 0.8531, 0.7855], ["Ta", 0.713, 0.5453, 0.8196], ["Ca", 0.5291, 0.806, 0.7435], ["Ca", 0.1067, 0.8296, 0.792], ["O", 0.0745, 0.3443, 0.6596], ["O", 0.3438, 0.1856, 0.6109], ["O", 0.8841, 0.0903, 0.824], ["Ta", 0.0283, 0.1613, 0.6407], ["O", 0.71, 0.7636, 0.7265], ["O", 0.3198, 0.67, 0.6104], ["O", 0.1714, 0.1866, 0.8404], ["Ta", 0.3076, 0.303, 0.938], ["O", 0.3315, 0.1772, 0.9652], ["O", 0.273, 0.2194, 0.7434], ["Ca", 0.8785, 0.548, 0.9364], ["O", 0.9744, 0.4333, 0.9028], ["O", 0.4863, 0.9882, 0.7421], ["O", 0.714, 0.0041, 0.7165], ["Ca", 0.6498, 0.9385, 0.8876], ["O", 0.6637, 0.69, 0.9174], ["Ca", 0.2932, 0.1302, 0.6977], ["Ta", 0.8141, 0.9082, 0.6994], ["O", 0.5868, 0.5908, 0.8381], ["O", 0.7222, 0.4305, 0.8979], ["O", 0.1558, 0.6258, 0.6633], ["O", 0.7127, 0.1725, 0.8885], ["O", 0.1542, 0.1269, 0.6604], ["O", 0.5107, 0.9852, 0.6774], ["Ta", 0.503, 0.655, 0.9393], ["O", 0.0039, 0.0123, 0.6122], ["O", 0.8615, 0.714, 0.8039], ["O", 0.0077, 0.4924, 0.9644], ["O", 0.9845, 0.9875, 0.9655], ["O", 0.2441, 0.4727, 0.8343], ["Ta", 0.0615, 0.7558, 0.7113], ["O", 0.4781, 0.2227, 0.6637], ["O", 0.815, 0.1553, 0.9652], ["O", 0.168, 0.3339, 0.612], ["Ca", 0.5355, 0.4571, 0.8828], ["O", 0.5058, 0.0032, 0.6134], ["Ta", 0.5792, 0.6544, 0.6406], ["O", 0.8369, 0.9852, 0.9149], ["Ca", 0.0, 0.4197, 0.6962], ["O", 0.9482, 0.339, 0.8446], ["O", 0.1627, 0.8371, 0.6132], ["O", 0.8297, 0.6849, 0.9655], ["Ca", 0.8494, 0.839, 0.7652], ["O", 0.7572, 0.2586, 0.6896], ["Ca", 0.8503, 0.3705, 0.802], ["Ta", 0.5955, 0.0924, 0.7089], ["O", 0.975, 0.0509, 0.726], ["O", 0.9111, 0.5718, 0.7012], ["Ca", 0.4888, 0.1772, 0.7674], ["O", 0.1788, 0.3337, 0.9658], ["O", 0.3897, 0.58, 0.6527], ["O", 0.0804, 0.3573, 0.7367], ["O", 0.8096, 0.4775, 0.8426], ["Ca", 0.1775, 0.0089, 0.9013], ["Ta", 0.0864, 0.2975, 0.8278], ["Ta", 0.3517, 0.8545, 0.9442], ["O", 0.4181, 0.264, 0.9119], ["Ca", 0.9951, 0.8328, 0.6415], ["O", 0.3526, 0.6794, 0.9658], ["Ta", 0.1586, 0.5318, 0.7599], ["Ta", 0.3176, 0.1347, 0.8353], ["O", 0.4964, 0.9999, 0.9658], ["O", 0.5712, 0.8921, 0.8406], ["O", 0.6554, 0.416, 0.7898], ["O", 0.8618, 0.1692, 0.6128], ["O", 0.8119, 0.6781, 0.614], ["O", 0.6335, 0.8006, 0.6119]]}, "definitions": "The barrier for holes is the channel's valence edge less the insulator's, and that for electrons is the insulator's conduction edge less the channel's. By our own rule, the glass's valence edge passes over one filled level for every 20 anions, which in oxides usually puts it 0.2 to 0.7 eV under the highest, and with nitrogen can put it further. Its conduction edge passes over up to as many empty levels that are spread over fewer than ten atoms.", "run_times": ["r²SCAN and HSE06 on the channel's crystal (8 atoms): 8 s on 16 vCPUs (Intel Xeon).", "melt, quench and vibrations of the glass with PET-MAD, 6 runs (99 atoms): 1,443 to 1,589 s each on 4 vCPUs (AMD EPYC).", "r²SCAN relaxation of the glass in the DFT code, 6 runs (99 atoms): 167 to 569 s each on 16 vCPUs (AMD EPYC, Intel Xeon).", "levels of the glass in the DFT code, once with HSE06 and twice with dielectric-dependent PBE0, 6 runs (99 atoms): 236 to 443 s each on 16 vCPUs (AMD EPYC, Intel Xeon).", "melt and quench of the insulator on the channel with PET-MAD, 10 runs (279 atoms): 1,014 to 1,461 s each on 16 vCPUs (AMD EPYC).", "r²SCAN relaxation of the stack in the DFT code, 10 runs (375 atoms): 269 to 430 s each on 16 vCPUs (AMD EPYC, Intel Xeon)."]}